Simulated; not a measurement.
{"formula": "NaSrAs", "space_group": "P-62m", "property": "quasiparticle band gap", "method": {"name": "G₀W₀ from r²SCAN, without phonons or spin–orbit coupling, but for the values that name the coupling", "program": "dft", "known_error": "In our tests on 44 semiconductors without heavy atoms, none an oxide, G₀W₀ from r²SCAN missed the measured band gap by 0.15 eV on average, and was more often too wide."}, "notes": ["For the gap with spin–orbit coupling, each band edge is moved as the coupling moves it in r²SCAN.", "The DFT code gives the quasiparticle levels, and our own scripts extrapolate them in plane waves and k-points and interpolate them onto a denser mesh of k-points."], "structure": {"cell": {"a": 7.79, "c": 4.57}, "sites": [["Na", "3f", 0.2416, 0, 0], ["Sr", "3g", 0.5842, 0, 0.5], ["As", "1b", 0, 0, 0.5], ["As", "2c", "1/3", "2/3", 0]], "relaxed_in": "r²SCAN+rVV10", "starting_structure": "a measured one from the Crystallography Open Database"}, "values": {"band_gap_eV": 2.0, "gap_type": "direct", "valence_top_at": "Γ", "conduction_bottom_at": "Γ", "least_direct_gap_eV": 2.0, "numerical_error_eV": 0.05, "quasiparticle_weight_at_valence_top": 0.76, "quasiparticle_weight_at_conduction_bottom": 0.78, "gap_between_the_same_states_in_r²SCAN_eV": 1.51, "gap_between_the_same_states_with_bare_exchange_eV": 6.4, "band_gap_with_spin_orbit_eV": 1.97, "least_direct_gap_with_spin_orbit_eV": 1.97}, "ground_state": {"method": "r²SCAN+rVV10", "program": "dft", "energy_above_hull_meV_per_atom": 0, "band_gap_eV": 1.47, "magnetic_order": "none"}, "notes_on_the_results": {"notes": ["G₀W₀ starts from r²SCAN without rVV10, whose gap on this structure is 1.51 eV.", "On 72 k-points, with the screening and the empty bands cut off at 100 eV, G₀W₀'s gap is an unconverged 1.90 eV. Extrapolating the mesh, from 36 and 72 points, changes that by 0.00 eV. Extrapolating the basis, by runs with harder PAW files and cutoffs of up to 260 eV on a coarser mesh, and by a remainder that is fitted to higher cutoffs in small cells, changes it by +0.11 eV. The numerical error is about ±0.05 eV, mostly from the basis."]}, "run_times": {"this_property": ["G₀W₀@r²SCAN quasiparticle energies with their ground state, 4 runs (9 atoms): from 13 s (2 k-points, 596 bands, 100 eV screening cutoff) to 1.9 min (36 k-points, 596 bands, 100 eV screening cutoff) on 4 vCPUs (Intel Xeon), summing to 3.1 min.", "G₀W₀@r²SCAN quasiparticle energies with their ground state, 2 runs (9 atoms): 27 s (72 k-points, 596 bands, 100 eV screening cutoff) and 32 s (2 k-points, 2,338 bands, 260 eV screening cutoff) on 16 vCPUs.", "r²SCAN+rVV10 single point with band energies (9 atoms, 45 k-points, bands at 17 k-points): 14 s on 4 vCPUs (Intel Xeon).", "r²SCAN single point, 2 runs (9 atoms): 9 s (45 k-points) and 12 s (200 k-points) on 4 vCPUs (AMD EPYC).", "r²SCAN single point with band energies, 2 runs (9 atoms, 45 k-points): 9 s (bands at 3 k-points) and 21 s (bands at 52 k-points) on 4 vCPUs (AMD EPYC).", "r²SCAN+SOC single point with band energies (9 atoms, 45 k-points, with a search for the band edges over many further k-points): 16 s on 16 vCPUs (Intel Xeon).", "r²SCAN single point with band energies (9 atoms, 45 k-points, bands at 1 k-point): 10 s on 4 vCPUs (Intel Xeon).", "Together these used 37 vCPU-minutes."]}}